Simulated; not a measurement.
{"formula": "CaLa2Sn9", "space_group": "P4/mmm", "property": "electric field gradients and quadrupole couplings", "method": {"name": "r²SCAN", "program": "dft", "known_error": "In our tests on 74 crystals, 83 quadrupole couplings of various elements lay typically 10% from the measured ones, and within 25% four times in five, though small ones can be far off."}, "notes": ["Spin–orbit coupling is left out, which can move the gradients at and beside Sn. In our tests it moved some heavy elements' by next to nothing, and Bi's in Bi₂Se₃ by over half.", "The remaining notes are on the crystal's structure and ground state.", "r²SCAN puts grey tin, the reference for Sn, about 0.1 eV per atom too far below white tin, the metal (against the real difference in Mehl et al., arXiv:2010.07168). So a metal's formation energy can be about 0.1 eV too high for each Sn atom, as our fit to measured intermetallics also finds, with a wide scatter. That changes its energy above the hull only where elemental Sn is a competing phase."], "caution": "Some of these results are doubtful; see the notes after them.", "values": {"sites": null}, "structure": {"cell": {"a": 4.782, "c": 14.321}, "sites": [["Ca", "1a", 0, 0, 0], ["La", "2g", 0, 0, 0.3336], ["Sn", "1c", 0.5, 0.5, 0], ["Sn", "2e", 0, 0.5, 0.5], ["Sn", "2h", 0.5, 0.5, 0.3301], ["Sn", "4i", 0, 0.5, 0.1622]], "relaxed_in": "r²SCAN", "starting_structure": "a calculated one from the Alexandria database"}, "ground_state": {"method": "r²SCAN", "program": "dft", "energy_above_hull_meV_per_atom": 19, "magnetic_order": "none"}, "notes_on_the_results": {"notes": ["The gradients are for atoms at rest. Vzz is the tensor's principal value of largest size, in 10²¹ V/m², and η its asymmetry. C_Q is the size of eQVzz/h, for ¹³⁹La, which has spin 7/2 and Q = +206 mb (Stone, IAEA, INDC(NDS)-0833, 2021). A site's number counts its element's sites in the structure's order. None is given as a value, since a gradient at La didn't settle.", "The gradient at La didn't settle, since its Vzz of about +0.18 changes by 0.12 on a coarser mesh of k-points.", "Vzz at other sites: Ca −0.17, Sn1 +10.6, Sn2 +17.7, Sn3 +18.3, Sn4 +15.4.", "At another element's site that isn't called unsure, a coarser mesh of k-points may change the gradient by up to a quarter, or by 0.04 × 10²¹ V/m² where it is small."]}, "run_times": {"this_property": ["r²SCAN single point with electric field gradients (12 atoms, 588 k-points): 13 s on 16 vCPUs (AMD EPYC).", "r²SCAN single point with electric field gradients (12 atoms, 288 k-points): 26 s on 4 vCPUs (AMD EPYC).", "Together these used 5.2 vCPU-minutes."]}}